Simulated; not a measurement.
{"series": "Capture at the levels of C_Si in β-Si₃N₄", "what_changes": "the charge", "about": "These values are gathered from the members' own records, and the series may have further members that aren't given here. A pair of members is compared in the methods that have both. The methods disagree on it if two put it in opposite orders, each by more than any stated margin, and it's otherwise too close to tell if one is within that margin. Signs are counted likewise. A percentage is null where the mean size is within the margin. Agreement between methods doesn't show that they're right.", "quantities": [{"quantity": "the level above the valence band, in eV", "methods_and_checks": ["DFT, in supercells of 120 to 224 sites, with the screened hybrid HSE06, r²SCAN with 1/ε∞ of exact exchange (DD-r²SCAN), the middle-range hybrid HISS and plain r²SCAN. Each has its own band edges and its own curves, along the line between the two charges' minima. A small v is a vacancy. HSE06's levels passed their lab check, missing 55 measured ones, mostly in Si, Ge and GaN, by 0.13 eV on average (10% of the gap), while HISS's and r²SCAN's failed it. HSE06's differences within a host missed by 0.14 eV, nearly their own mean size, its only three in oxides were about 0.4 eV too shallow, and no gate oxide or silicon nitride was checked."], "members": [{"member": "(+1/0)", "note": "Its own record has further notes. It's outside the gap in r²SCAN.", "HSE06": 0.45, "DD-r²SCAN": 1.17, "HISS": 1.02, "r²SCAN": 0.0}, {"member": "(0/-1)", "note": "-1 is never the stable charge. Its own record has further notes.", "HSE06": 4.3, "DD-r²SCAN": 4.64, "HISS": 4.71, "r²SCAN": 3.54}, {"member": "(-1/-2)", "note": "-1 is never the stable charge.", "HSE06": 4.19, "DD-r²SCAN": 4.89, "HISS": 4.83, "r²SCAN": 3.63}, {"member": "(-2/-3)", "note": "-3 is never the stable charge. Its own record has further notes.", "HSE06": 5.38, "DD-r²SCAN": 5.8, "HISS": 5.88, "r²SCAN": 4.62}, {"member": "(-3/-4)", "note": "-3 is never the stable charge. Its own record has further notes. In C_Si(-4), C has left its site.", "HSE06": 5.36, "DD-r²SCAN": 6.01, "HISS": 5.95, "r²SCAN": 4.75}], "agreement": {"margin": 0.03, "all methods": {"on_each_member's_sign": {"disagree": 0}, "on_each_pair's_order": {"agree": 8}}, "DD-r²SCAN against HSE06": {"on_each_member's_sign": {"agree": 5, "disagree": 0}, "on_each_pair's_order": {"agree": 8}, "mean_difference": 0.566, "mean_absolute_difference_as_percent_of_the_mean_size": 14.4, "mean_absolute_difference_in_changes_between_members_as_percent_of_their_mean_size": 9.4}, "HISS against HSE06": {"on_each_member's_sign": {"agree": 5, "disagree": 0}, "on_each_pair's_order": {"agree": 8}, "mean_difference": 0.542, "mean_absolute_difference_as_percent_of_the_mean_size": 13.8, "mean_absolute_difference_in_changes_between_members_as_percent_of_their_mean_size": 5.0}, "r²SCAN against HSE06": {"on_each_member's_sign": {"disagree": 0}, "on_each_pair's_order": {"agree": 8}, "mean_difference": -0.628, "mean_absolute_difference_as_percent_of_the_mean_size": 16.0, "mean_absolute_difference_in_changes_between_members_as_percent_of_their_mean_size": 7.4}}}, {"quantity": "the mean of the two charges' relaxation energies, in eV", "methods_and_checks": ["DFT, in supercells of 120 to 224 sites, with the screened hybrid HSE06, r²SCAN with 1/ε∞ of exact exchange (DD-r²SCAN), the middle-range hybrid HISS and plain r²SCAN. Each has its own band edges and its own curves, along the line between the two charges' minima. A small v is a vacancy. These missed their lab check: 20 in HSE06, mostly in GaN, were too large by 0.17 eV on average (53% of their mean), as an offset and not a factor, though changes within a host were good to 28%."], "members": [{"member": "(+1/0)", "note": "Its own record has further notes. HSE06's, DD-r²SCAN's, HISS's and r²SCAN's rest on an extended curve.", "HSE06": 1.46, "DD-r²SCAN": 1.55, "HISS": 1.65}, {"member": "(0/-1)", "note": "-1 is never the stable charge. Its own record has further notes. HSE06's and r²SCAN's rest on an extended curve.", "DD-r²SCAN": 1.84, "HISS": 1.92, "r²SCAN": 1.71}, {"member": "(-1/-2)", "note": "-1 is never the stable charge.", "HSE06": 1.78, "HISS": 1.96, "r²SCAN": 1.77}, {"member": "(-2/-3)", "note": "-3 is never the stable charge. Its own record has further notes. HSE06's, DD-r²SCAN's, HISS's and r²SCAN's rest on an extended curve.", "HSE06": 2.29, "r²SCAN": 2.1}, {"member": "(-3/-4)", "note": "-3 is never the stable charge. Its own record has further notes. In C_Si(-4), C has left its site.", "HSE06": 1.96, "DD-r²SCAN": 2.12, "HISS": 2.15, "r²SCAN": 1.88}]}, {"quantity": "the classical barrier to capturing an electron, in eV, where the level is in the gap and the curves give one under 2.5", "methods_and_checks": ["DFT, in supercells of 120 to 224 sites, with the screened hybrid HSE06, r²SCAN with 1/ε∞ of exact exchange (DD-r²SCAN), the middle-range hybrid HISS and plain r²SCAN. Each has its own band edges and its own curves, along the line between the two charges' minima. A small v is a vacancy. These missed their lab check: half of 16 in HSE06 were 0.12 to 2.3 eV where the measured activation energy is under 0.09, so a high one doesn't show that the real capture is slow."], "members": [{"member": "(+1/0)", "note": "Its own record has further notes. HSE06's is not found, as the level stops moving."}, {"member": "(0/-1)", "note": "-1 is never the stable charge. Its own record has further notes. HSE06's, DD-r²SCAN's and r²SCAN's rest on an extended curve.", "DD-r²SCAN": 0.01, "r²SCAN": 0.07}, {"member": "(-1/-2)", "note": "-1 is never the stable charge.", "HSE06": 0.0, "DD-r²SCAN": 0.04, "HISS": 0.0, "r²SCAN": 0.02}, {"member": "(-2/-3)", "note": "-3 is never the stable charge. Its own record has further notes. DD-r²SCAN's rests on an extended curve."}, {"member": "(-3/-4)", "note": "-3 is never the stable charge. Its own record has further notes. In C_Si(-4), C has left its site."}]}, {"quantity": "the classical barrier to capturing a hole, in eV, where the level is in the gap and the curves give one under 2.5", "methods_and_checks": ["DFT, in supercells of 120 to 224 sites, with the screened hybrid HSE06, r²SCAN with 1/ε∞ of exact exchange (DD-r²SCAN), the middle-range hybrid HISS and plain r²SCAN. Each has its own band edges and its own curves, along the line between the two charges' minima. A small v is a vacancy. These missed their lab check: half of 16 in HSE06 were 0.12 to 2.3 eV where the measured activation energy is under 0.09, so a high one doesn't show that the real capture is slow."], "members": [{"member": "(+1/0)", "note": "Its own record has further notes. HSE06's, DD-r²SCAN's and HISS's rest on an extended curve.", "DD-r²SCAN": 0.04}, {"member": "(0/-1)", "note": "-1 is never the stable charge. Its own record has further notes. HSE06's is not found, as too few points count."}, {"member": "(-1/-2)", "note": "-1 is never the stable charge. HSE06's, DD-r²SCAN's, HISS's and r²SCAN's rest on an extended curve."}, {"member": "(-2/-3)", "note": "-3 is never the stable charge. Its own record has further notes. HSE06's is not found, as the level stops moving."}, {"member": "(-3/-4)", "note": "-3 is never the stable charge. Its own record has further notes. In C_Si(-4), C has left its site. HSE06's is not found, as too few points count."}]}]}